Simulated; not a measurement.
{"formula": "La2Sc2O5", "space_group": "Imma", "property": "surface energy and work function", "of": {"face": "(1 1 0)", "termination": "half a plane of ScO, with LaO at 0.68 Å beneath it as cut"}, "method": {"name": "r²SCAN on a slab", "program": "dft", "known_error": "In our r²SCAN tests, work functions were 0.2 eV too low on average and up to 0.7 (37 faces of 16 crystals), and five elements' mean surface energies within 21% of measurement; compounds' are untested."}, "notes": ["The surface stress is rough: in our test on one face of a metal, it went from 0.8 to 1.9 N/m with the mesh and the thickness.", "The cut leaves half of one plane on each side, and a face that ends in a whole plane can have very different values.", "The cut breaks 16.4 La–O (2.52 to 2.90 Å) and 8.2 Sc–O (2.08 to 2.10 Å) bonds per nm², for the two new faces together.", "The slab is bare and stoichiometric. A learned potential (PET-OMat) chose its cut and starting positions, from which r²SCAN relaxed it, with its middle held. A reconstruction may have been missed, and no other thickness was tried."], "caution": "Some of these results are doubtful; see the notes after them.", "structure": {"cell": {"a": 5.679, "b": 16.075, "c": 5.738}, "sites": [["La", "8h", 0, 0.1278, 0.4915], ["Sc", "4a", 0, 0, 0], ["Sc", "4e", 0, 0.25, 0.9809], ["O", "4c", 0.25, 0.25, 0.25], ["O", "8g", 0.25, 0.0313, 0.25], ["O", "8h", 0, 0.1257, 0.9067]], "relaxed_in": "r²SCAN", "starting_structure": "a calculated one from the Alexandria database", "slab": {"atoms": 72, "thickness_A": 10.7, "surface_cell": {"a": 8.99, "b": 11.48, "gamma": 71.4}}}, "values": {"surface_energy_J_per_m2": 1.21, "work_function_eV": 2.86, "tensile_surface_stress_averaged_over_directions_N_per_m": 0.7, "outer_atoms_move_out_from_slab_middle_A": {"O": -0.62, "Sc": -0.22}}, "ground_state": {"method": "r²SCAN", "program": "dft", "energy_above_hull_meV_per_atom": 88, "magnetic_order": "none"}, "notes_on_the_results": {"notes": ["Relaxing forms new La–O bonds of 2.23 Å in place of severed ones.", "It moves La atoms by up to 1.2 Å, so the values are of a face that has rearranged, and may no longer end as it was cut.", "Another cut of this face gives 1.29 J/m², as the mean of its two sides.", "The remaining notes are on the crystal's structure and ground state.", "The ground state's bands, in r²SCAN, touch or overlap only slightly, and that functional can close a real gap."]}, "run_times": {"this_property": ["The learned potential PET-OMat, first guess at the structure, which DFT may not use (18 atoms): 8 s on 4 vCPUs (AMD EPYC).", "The learned potential PET-OMat, screening and relaxations of candidate slabs, 4 runs (at most 112 atoms): from 2.8 min (1 face) to 12 min (14 faces) on 16 vCPUs (AMD EPYC), summing to 22 min.", "r²SCAN relaxation in a fixed cell, 5 runs (cell with vacuum): from 84 s (54 atoms, 25 k-points, 7 steps) to 4.2 min (72 atoms, 21 k-points, 9 steps) on 16 vCPUs, summing to 16 min.", "r²SCAN single point, 2 runs: 78 s (18 atoms, 833 k-points) and 11 min (54 atoms, 49 k-points, cell with vacuum) on 4 vCPUs.", "r²SCAN single point, 8 runs: from 67 s (36 atoms, 420 k-points) to 4.8 min (72 atoms, 35 k-points, cell with vacuum) on 16 vCPUs, summing to 17 min.", "r²SCAN single point with band energies (54 atoms, 49 k-points, bands at 13 k-points, cell with vacuum): 6 s on one H100 GPU.", "Together these used 16 vCPU-hours and 6 s of an H100.", "These runs were for 5 cuts of its faces together."]}}